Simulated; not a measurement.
{"formula": "La4N2Te3", "space_group": "C2/c", "property": "relaxed structure and formation energy", "method": {"name": "r²SCAN+rVV10", "program": "dft"}, "notes": ["A learned potential took the relaxation's first steps, and DFT finished it. No distortion of lower symmetry was looked for, except any that an order of spins or orbitals brings, so the crystal may be unstable against one.", "The values with spin–orbit coupling rest on a further run, with no atom moved. All the others leave it out.", "The hull is built from a list of measured and predicted phases of these elements, in the same method. Most of those were relaxed by a learned potential and then loosely by DFT, which in a few left the potential's cell as it was.", "A label such as La1 counts that element's sites, in the structure's order.", "The formation energy is relative to double hcp La, N₂ molecules and trigonal Te.", "The gap in r²SCAN+rVV10 is typically 20 to 30% too narrow, by our tests."], "structure": {"cell": {"a": 14.051, "b": 10.734, "c": 6.862, "beta": 92.13}, "sites": [["La", "8f", 0.1316, 0.1902, 0.0259], ["La", "8f", 0.1724, 0.4302, 0.5918], ["N", "8f", 0.2087, 0.3748, 0.9225], ["Te", "4e", 0, 0.4059, 0.25], ["Te", "8f", 0.115, 0.1319, 0.5431]], "relaxed_in": "r²SCAN+rVV10", "before_relaxation": {"source": "a guess, made by putting other elements into another crystal's structure, and relaxing or resizing it with learned potentials", "space_group": "C2/c", "cell": {"a": 14.046, "b": 10.723, "c": 6.899, "beta": 92.12}, "sites": [["La", "8f", 0.133, 0.1872, 0.0228], ["La", "8f", 0.1701, 0.4311, 0.5927], ["N", "8f", 0.2079, 0.3751, 0.9215], ["Te", "4e", 0, 0.4004, 0.25], ["Te", "8f", 0.1176, 0.1317, 0.5412]]}}, "values": {"formation_energy_eV_per_atom": -1.898, "energy_above_hull_meV_per_atom": 29, "cohesive_energy_eV_per_atom": 5.68, "band_gap_eV": 1.42, "gap_is_direct": false, "least_direct_gap_eV": 1.45, "density_g_per_cm3": 6.21, "volume_Å3_per_atom": 28.73, "magnetic_order": "none", "formation_energy_with_spin_orbit_eV_per_atom": -1.894, "band_gap_with_spin_orbit_eV": 1.38, "least_direct_gap_with_spin_orbit_eV": 1.41, "dimensions_of_bonding": 3, "is_polar": false, "nearest_neighbours_Å": {"La–N": 2.36, "La–Te": 3.22}, "neighbours": {"La1": "2 N at 2.36 and 2.38 Å (81° apart), 5 Te at 3.37 to 3.62 Å and 1 La at 3.59 Å", "La2": "2 N at 2.38 and 2.46 Å (128° apart) and 4 Te (1 at 3.22, 1 at 3.23 and 2 at 3.32 Å) [distorted LaN₂Te₄ trigonal prism]", "N": "4 La (1 at 2.36, 2 at 2.38 and 1 at 2.46 Å)", "Te1": "6 La (2 at 3.22, 2 at 3.32 and 2 at 3.37 Å)", "Te2": "6 La at 3.23 to 3.62 Å"}, "lowest_mixture_of_other_formulas": [{"formula": "La3NTe3", "space_group": "P2_1/c", "share_of_atoms": 0.778, "formation_energy_eV_per_atom": -1.882, "structure_is_by_analogy": true}, {"formula": "LaN", "space_group": "I4mm", "share_of_atoms": 0.222, "formation_energy_eV_per_atom": -1.593, "structure_is_from": "our own calculations"}], "energy_above_that_mixture_meV_per_atom": -79}, "notes_on_the_results": {"notes": ["Through its 2 N and 5 Te, La1 shares a face with 1 La, edges with 11 La, and corners with 6 La. Through its 2 N and 4 Te, La2 shares edges with 10 La, and corners with 6 La (La–Te–La 107 to 171°).", "The crystal lies 29 meV per atom above another structure of this formula, one from the Materials Project in space group Pnma. That structure has a formation energy of −1.927 eV per atom and 28.6 Å³ per atom, and is listed with 36 atoms in its primitive cell. On its own mesh of k-points, that structure's gap is 1.1 eV in r²SCAN+rVV10. The Materials Project or the COD lists a sample in that space group.", "The LaN in the mixture lies 10 meV per atom below a measured form, which is in space group Fm-3m (COD 1537959).", "The relaxed crystal is itself among the listed phases, one built by analogy with a form of La₄N₂Se₃.", "No moments survive from a start with parallel spins.", "The band gap is indirect, from a point near k = (0.03, 0.64, 0) to a point near k = (0, 0.42, 0). At their nearest, the two edges' k-points lie 0.13 Å⁻¹ apart. The least direct gap lies at a point near k = (0, 0.63, 0). Here k is in the reciprocal axes of the conventional cell."], "on_the_method": {"known_error": "On compounds with a large volume per atom in our tests, it missed measured formation enthalpies by 0.06 eV per atom and volumes by 1.7% on average. Its competing phases and elements may have used any of our builds. Put on one zero, their energies agreed within 0.13 meV per atom in nine of ten, but about one magnetic run in fifty ended in another state."}}, "run_times": {"relaxation_and_ground_state": ["The learned potential PET-MAD, first guess at the structure, which DFT may not use (18 atoms): 21 s on 4 vCPUs (AMD EPYC).", "r²SCAN+rVV10 single point, 2 runs (18 atoms): 14 s (24 k-points, spin-polarised) and 26 s (90 k-points) on 16 vCPUs (Intel Xeon).", "r²SCAN+rVV10 single point (18 atoms, 12 k-points): 15 s on 4 vCPUs (Intel Xeon).", "r²SCAN+rVV10 relaxation (18 atoms, 24 k-points, 5 steps): 19 s on 16 vCPUs (Intel Xeon).", "r²SCAN+rVV10 single point with band energies, 3 runs (18 atoms, 24 k-points): from 23 s (bands at 23 k-points) to 35 s (bands at 52 k-points) on 16 vCPUs (Intel Xeon), summing to 85 s.", "r²SCAN+rVV10+SOC single point with band energies (18 atoms, 12 k-points, bands at 11 k-points): 37 s on 16 vCPUs (Intel Xeon).", "Together these used 51 vCPU-minutes."]}}